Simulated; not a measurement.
{"material": "amorphous Al₀.₈Er₀.₂O₁.₅ on Si", "family": "amorphous insulators on silicon, germanium and other cubic channels", "design": {"channel": "Si", "host": "Al", "guest": "Er", "share": 0.2, "nitrogen": 0}, "what": "one periodic stack of amorphous Al₀.₈Er₀.₂O₁.₅ and Si(001), with two interfaces", "formula": "Al40Er10O91Si88", "method": "A stack is periodic, with two abrupt interfaces on Si(001), and has no native oxide, interlayer, hydrogen or fixed charge. The insulator has just enough extra anions to take the electrons of the faces' cut bonds. The insulator was melted and quenched between the faces by the learned potential PET-MAD, with every mass set to 25 u, under restraints that keep the channel whole, its back bonds free of anions, the anions apart and the film unpolarised. Then r²SCAN relaxed it for up to about eight steps at one k-point, with the channel's inner planes held, and lined up the two sides by the potentials at their atoms. The insulator's edges are medians over 6 cells of the glass alone, which PET-MAD quenched and r²SCAN relaxed. They are from PBE0 with 1/ε∞ of exact exchange, in one snapshot of PET-MAD's zero-point and 300 K vibrations. The channel's edges are HSE06's at r²SCAN's lattice, with the valence edge raised as spin–orbit coupling raises r²SCAN's. The code is our DFT code, but for the channel's lattice and spin–orbit shift and the glass's ε∞, which are VASP's.", "check_against_measurements": {"summary": "This method failed its check, against internal photoemission from one group on 12 channels and photoemission from seven groups on silicon. Between channels, a change in the insulator's conduction edge over the channel's valence edge was 0.68 eV off (root mean square), where 0.5 was allowed and predicting no change gives 0.70. A change of insulator was 0.69 eV off for electrons, against 0.64, and 0.87 for holes, against 0.92. Without silica, both were about twice as far off as predicting no change. Against internal photoemission, the conduction edges of insulators other than silica lay 0.5 eV too low on silicon, on average, and 0.5 eV too high on germanium. Barriers for holes were 0.7 eV too high on average, and Al₂O₃'s and HfO₂'s on silicon 0.9 to 2.3 eV too high. Nine of the alloy channels weren't compared, SiGe among them. The channel's gap, which the barrier for electrons subtracts, is unchecked, as are the density, the permittivity and the bonds.", "properties": {}}, "known_limit": "Where our DFT code holds a lanthanide's 4f shell in the core, it uses pslibrary's PAW files with an added f projector. That projector was set by agreement with VASP, so a repeat in VASP isn't wholly independent.", "caveats": ["The potential feels no long-range field, and it sets where the ions near the interface end up, and so the interface's dipole. Melting eight pairs again in r²SCAN moved their mean barriers by up to 0.7 eV, and the standard errors leave that out.", "A stack has a gap if r²SCAN gives it over 0.3 eV at its one k-point. The others are averaged in, and the mean is unsound if they are the majority.", "The learned potential treated Er as Y. DFT has Er with its 4f shell in the core, so the edges leave out any 4f levels.", "By our own rule, a cell is partly crystallised if its cations' strongest Bragg peak is over half a perfect crystal's. Glassy ones have 0.15 to 0.4 of it, and some lie between.", "The hybrid's gaps of these glasses can miss those of real films by about 2 eV either way. Silica's is 9.9 eV against a measured 8.9 (Afanas'ev and Stesmans, 2000)."], "why_null": "On silicon, melts by this potential put the conduction edges of Al₂O₃, AlN and ZrO₂ 0.9 to 1.7 eV below those from internal photoemission, so such melts' barriers are left null where the cations are mostly Al or mostly Zr.", "against_photoemission": "This very pair wasn't compared. In the check's Al₂O₃ on Si, the insulator's conduction edge over the channel's valence edge is 1.37 eV below the median of 4 series of measurements (whose values span 0.6 eV), and the barrier for holes is 1.87 eV above the median of 6 series of measurements (whose values span 1.0 eV). This design may miss by another amount.", "this_stack": {"electron_barrier_ev": null, "hole_barrier_ev": null, "r2scan_gap_at_one_k_point_ev": 1.056}, "mean_of_all_stacks": {"electron_barrier_ev": null, "hole_barrier_ev": null, "percent_with_a_gap": 100.0}, "partly_crystallised": false, "strongest_bragg_peak_of_the_cations": 0.185, "mean_atom_of_the_channel_faces": {"bonds_to_insulator_anions": 2.0, "bonds_to_insulator_cations": 0.062, "bonds_along_the_face": 0.0, "share_with_under_four_bonds": 0.0}, "largest_force_left_ev_angstrom": 0.105, "quench_ps": 13.8, "structure_from_learned_potential": {"lattice_angstrom": [[10.88, 0.0, 0.0], [0.0, 10.88, 0.0], [0.0, 0.0, 32.142]], "sites_fractional": [["Si", 0.0244, 0.0389, 0.4209], ["Si", 0.2313, 0.242, 0.4261], ["Si", 0.9959, 0.4806, 0.4243], ["Si", 0.2749, 0.7824, 0.4232], ["Si", 0.485, 0.9886, 0.4274], ["Si", 0.7764, 0.2892, 0.4254], ["Si", 0.5431, 0.5109, 0.4301], ["Si", 0.7356, 0.7317, 0.426], ["Si", 0.1226, 0.3689, 0.379], ["Si", 0.3803, 0.1341, 0.3849], ["Si", 0.1292, 0.885, 0.3804], ["Si", 0.38, 0.6194, 0.3877], ["Si", 0.6357, 0.3836, 0.3799], ["Si", 0.872, 0.1369, 0.3826], ["Si", 0.6228, 0.8734, 0.3844], ["Si", 0.8818, 0.6268, 0.384], ["Si", 0.9979, 0.2493, 0.3369], ["Si", 0.2577, 0.0088, 0.3391], ["Si", 0.0021, 0.7528, 0.3401], ["Si", 0.2522, 0.5006, 0.3407], ["Si", 0.5037, 0.2543, 0.3403], ["Si", 0.7488, 0.0, 0.3412], ["Si", 0.4999, 0.7483, 0.3408], ["Si", 0.7578, 0.5081, 0.3382], ["Si", 0.125, 0.125, 0.2962], ["Si", 0.375, 0.375, 0.2962], ["Si", 0.125, 0.625, 0.2962], ["Si", 0.375, 0.875, 0.2962], ["Si", 0.625, 0.125, 0.2962], ["Si", 0.875, 0.375, 0.2962], ["Si", 0.625, 0.625, 0.2962], ["Si", 0.875, 0.875, 0.2962], ["Si", 0.0, 0.0, 0.2539], ["Si", 0.25, 0.25, 0.2539], ["Si", 0.0, 0.5, 0.2539], ["Si", 0.25, 0.75, 0.2539], ["Si", 0.5, 0.0, 0.2539], ["Si", 0.75, 0.25, 0.2539], ["Si", 0.5, 0.5, 0.2539], ["Si", 0.75, 0.75, 0.2539], ["Si", 0.125, 0.375, 0.2115], ["Si", 0.375, 0.125, 0.2115], ["Si", 0.125, 0.875, 0.2115], ["Si", 0.375, 0.625, 0.2115], ["Si", 0.625, 0.375, 0.2115], ["Si", 0.875, 0.125, 0.2115], ["Si", 0.625, 0.875, 0.2115], ["Si", 0.875, 0.625, 0.2115], ["Si", 0.0, 0.25, 0.1692], ["Si", 0.25, 0.0, 0.1692], ["Si", 0.0, 0.75, 0.1692], ["Si", 0.25, 0.5, 0.1692], ["Si", 0.5, 0.25, 0.1692], ["Si", 0.75, 0.0, 0.1692], ["Si", 0.5, 0.75, 0.1692], ["Si", 0.75, 0.5, 0.1692], ["Si", 0.125, 0.125, 0.1269], ["Si", 0.375, 0.375, 0.1269], ["Si", 0.125, 0.625, 0.1269], ["Si", 0.375, 0.875, 0.1269], ["Si", 0.625, 0.125, 0.1269], ["Si", 0.875, 0.375, 0.1269], ["Si", 0.625, 0.625, 0.1269], ["Si", 0.875, 0.875, 0.1269], ["Si", 0.9953, 0.0076, 0.0857], ["Si", 0.2417, 0.2516, 0.0843], ["Si", 0.0025, 0.4967, 0.0813], ["Si", 0.2481, 0.7483, 0.0854], ["Si", 0.502, 0.0012, 0.0871], ["Si", 0.7446, 0.254, 0.0854], ["Si", 0.4989, 0.5054, 0.0853], ["Si", 0.7526, 0.7441, 0.0839], ["Si", 0.1169, 0.3622, 0.0355], ["Si", 0.376, 0.1268, 0.0475], ["Si", 0.1255, 0.884, 0.0469], ["Si", 0.3685, 0.6199, 0.0422], ["Si", 0.6245, 0.3834, 0.0434], ["Si", 0.8663, 0.1306, 0.0428], ["Si", 0.6179, 0.8693, 0.0455], ["Si", 0.8783, 0.624, 0.0381], ["Si", 0.9619, 0.2515, 0.9913], ["Si", 0.2761, 0.9815, 0.0066], ["Si", 0.9921, 0.7812, 0.0036], ["Si", 0.2699, 0.4724, 0.9986], ["Si", 0.4783, 0.2709, 0.0067], ["Si", 0.7545, 0.9832, 0.0062], ["Si", 0.4749, 0.7676, 0.0028], ["Si", 0.7678, 0.4755, 0.9972], ["O", 0.3487, 0.6308, 0.5335], ["Al", 0.5926, 0.2209, 0.5962], ["Al", 0.2481, 0.4583, 0.6981], ["Al", 0.8825, 0.1295, 0.781], ["O", 0.1641, 0.2989, 0.7073], ["O", 0.9077, 0.0596, 0.831], ["O", 0.4092, 0.8766, 0.806], ["O", 0.6275, 0.4129, 0.7125], ["Al", 0.157, 0.6591, 0.9285], ["Al", 0.2751, 0.7491, 0.5651], ["O", 0.0837, 0.5241, 0.4614], ["O", 0.7547, 0.9769, 0.5271], ["O", 0.5113, 0.7291, 0.7471], ["O", 0.2681, 0.9074, 0.6453], ["O", 0.0713, 0.7502, 0.9633], ["Al", 0.6089, 0.4954, 0.6311], ["O", 0.375, 0.3765, 0.6706], ["O", 0.627, 0.6877, 0.5623], ["O", 0.7411, 0.5939, 0.788], ["O", 0.0055, 0.2183, 0.7585], ["O", 0.6932, 0.8736, 0.8062], ["O", 0.5525, 0.1941, 0.9726], ["O", 0.6714, 0.0904, 0.6144], ["O", 0.0843, 0.0336, 0.7032], ["Er", 0.3898, 0.9991, 0.6011], ["O", 0.7542, 0.5471, 0.6141], ["Al", 0.366, 0.2107, 0.7879], ["O", 0.4244, 0.3509, 0.8745], ["O", 0.5433, 0.7215, 0.9614], ["Al", 0.8892, 0.629, 0.8057], ["O", 0.8982, 0.9712, 0.7598], ["O", 0.0152, 0.5214, 0.8156], ["Al", 0.9781, 0.7321, 0.5645], ["O", 0.2889, 0.8563, 0.7241], ["Al", 0.594, 0.1453, 0.7541], ["O", 0.2481, 0.6039, 0.6696], ["Al", 0.2673, 0.3149, 0.865], ["O", 0.446, 0.0352, 0.9124], ["O", 0.5468, 0.917, 0.6496], ["O", 0.8727, 0.8844, 0.9895], ["O", 0.6601, 0.3945, 0.8465], ["O", 0.6464, 0.3336, 0.6351], ["O", 0.4623, 0.2497, 0.7455], ["O", 0.8876, 0.3836, 0.4389], ["O", 0.2714, 0.093, 0.762], ["O", 0.776, 0.7517, 0.9211], ["Al", 0.6477, 0.6527, 0.9283], ["Al", 0.6651, 0.0285, 0.6656], ["O", 0.3729, 0.4955, 0.7359], ["O", 0.1327, 0.6896, 0.5837], ["O", 0.2616, 0.9041, 0.5505], ["Al", 0.585, 0.1042, 0.9304], ["O", 0.5181, 0.9943, 0.7494], ["O", 0.2134, 0.9846, 0.8828], ["O", 0.6347, 0.6263, 0.4411], ["O", 0.2581, 0.6307, 0.7948], ["Al", 0.7205, 0.3024, 0.6855], ["Er", 0.0274, 0.0988, 0.8878], ["Al", 0.1549, 0.5736, 0.6242], ["O", 0.0937, 0.5026, 0.7277], ["O", 0.4965, 0.1684, 0.8169], ["O", 0.2022, 0.4602, 0.8728], ["O", 0.5739, 0.6212, 0.882], ["Al", 0.8263, 0.8978, 0.9354], ["Al", 0.8491, 0.9124, 0.8104], ["O", 0.8977, 0.6112, 0.5446], ["Er", 0.381, 0.5536, 0.8663], ["Al", 0.9954, 0.6557, 0.7045], ["Al", 0.8668, 0.9028, 0.4969], ["Al", 0.4032, 0.6173, 0.7713], ["Al", 0.6204, 0.3423, 0.504], ["O", 0.9719, 0.9871, 0.4653], ["O", 0.0263, 0.6178, 0.8971], ["O", 0.9094, 0.7743, 0.8321], ["Al", 0.4774, 0.6272, 0.5684], ["O", 0.5287, 0.9668, 0.5559], ["O", 0.5074, 0.4384, 0.4732], ["O", 0.2102, 0.2123, 0.9006], ["O", 0.2264, 0.0544, 0.967], ["O", 0.8611, 0.365, 0.9791], ["O", 0.2524, 0.289, 0.8122], ["Al", 0.0438, 0.4745, 0.8674], ["O", 0.7338, 0.1777, 0.7769], ["O", 0.3671, 0.8951, 0.4403], ["O", 0.221, 0.4379, 0.606], ["O", 0.9644, 0.3389, 0.8793], ["O", 0.2708, 0.3261, 0.4647], ["O", 0.597, 0.2116, 0.5392], ["Al", 0.1141, 0.5842, 0.7779], ["Al", 0.6099, 0.0549, 0.5186], ["Al", 0.1737, 0.9011, 0.6882], ["O", 0.7087, 0.0022, 0.9542], ["O", 0.9949, 0.8521, 0.5281], ["O", 0.8334, 0.6618, 0.6917], ["Al", 0.4707, 0.379, 0.7144], ["O", 0.3784, 0.3702, 0.9874], ["O", 0.2205, 0.5392, 0.9576], ["Al", 0.1424, 0.155, 0.7339], ["O", 0.8037, 0.9584, 0.6777], ["O", 0.4257, 0.219, 0.6038], ["O", 0.0106, 0.5882, 0.6505], ["O", 0.9709, 0.1696, 0.9501], ["Al", 0.8973, 0.7147, 0.8837], ["O", 0.4802, 0.483, 0.5962], ["O", 0.6495, 0.1587, 0.6991], ["O", 0.8717, 0.7768, 0.6051], ["O", 0.8137, 0.5775, 0.8629], ["O", 0.5595, 0.6112, 0.6661], ["O", 0.8711, 0.3449, 0.6967], ["O", 0.0357, 0.8137, 0.6933], ["Er", 0.3649, 0.8752, 0.8728], ["Er", 0.7845, 0.3723, 0.8994], ["Al", 0.75, 0.5724, 0.557], ["O", 0.3727, 0.8733, 0.9907], ["Al", 0.3639, 0.3715, 0.6154], ["O", 0.3998, 0.7401, 0.6006], ["Al", 0.2882, 0.0853, 0.9187], ["O", 0.2837, 0.7113, 0.8979], ["O", 0.2126, 0.7439, 0.4678], ["O", 0.712, 0.5173, 0.9514], ["Al", 0.5561, 0.2719, 0.8542], ["Er", 0.2705, 0.5229, 0.4794], ["O", 0.7034, 0.256, 0.4672], ["O", 0.6815, 0.4466, 0.5367], ["Er", 0.1595, 0.9223, 0.4946], ["O", 0.1428, 0.1202, 0.4419], ["Al", 0.5587, 0.8609, 0.7801], ["Al", 0.6549, 0.5546, 0.8352], ["Er", 0.4135, 0.7562, 0.6699], ["Al", 0.0101, 0.3491, 0.7214], ["Er", 0.6872, 0.8809, 0.5873], ["Al", 0.8611, 0.6452, 0.6373], ["O", 0.9861, 0.6765, 0.7606], ["O", 0.9405, 0.9123, 0.9009], ["O", 0.6514, 0.2024, 0.8939], ["O", 0.5441, 0.0388, 0.4697], ["Al", 0.9346, 0.9424, 0.707], ["O", 0.7954, 0.7953, 0.466], ["Al", 0.3566, 0.9546, 0.7594], ["Er", 0.672, 0.6075, 0.7242], ["O", 0.4999, 0.5651, 0.8105]]}, "structure_after_r2scan": {"lattice_angstrom": [[10.88, 0.0, 0.0], [0.0, 10.88, 0.0], [0.0, 0.0, 32.142]], "sites_fractional": [["Si", 0.0248, 0.0342, 0.4201], ["Si", 0.2306, 0.237, 0.4242], ["Si", 0.9948, 0.4765, 0.4225], ["Si", 0.2748, 0.7781, 0.4212], ["Si", 0.4848, 0.9826, 0.4246], ["Si", 0.7759, 0.2861, 0.4229], ["Si", 0.5398, 0.5082, 0.4272], ["Si", 0.7337, 0.7259, 0.4236], ["Si", 0.1221, 0.3654, 0.378], ["Si", 0.381, 0.1312, 0.3841], ["Si", 0.1287, 0.8816, 0.3797], ["Si", 0.3795, 0.6169, 0.386], ["Si", 0.6348, 0.3816, 0.3782], ["Si", 0.8724, 0.1324, 0.3819], ["Si", 0.6236, 0.8697, 0.3827], ["Si", 0.8819, 0.6239, 0.3831], ["Si", 0.9965, 0.2471, 0.3363], ["Si", 0.2567, 0.0075, 0.3387], ["Si", 0.0009, 0.7515, 0.3394], ["Si", 0.2504, 0.4984, 0.3399], ["Si", 0.5028, 0.2527, 0.3394], ["Si", 0.7486, 0.9984, 0.3402], ["Si", 0.4993, 0.7469, 0.3396], ["Si", 0.7575, 0.5071, 0.3373], ["Si", 0.125, 0.125, 0.2962], ["Si", 0.375, 0.375, 0.2962], ["Si", 0.125, 0.625, 0.2962], ["Si", 0.375, 0.875, 0.2962], ["Si", 0.625, 0.125, 0.2962], ["Si", 0.875, 0.375, 0.2962], ["Si", 0.625, 0.625, 0.2962], ["Si", 0.875, 0.875, 0.2962], ["Si", 0.0, 0.0, 0.2539], ["Si", 0.25, 0.25, 0.2539], ["Si", 0.0, 0.5, 0.2539], ["Si", 0.25, 0.75, 0.2539], ["Si", 0.5, 0.0, 0.2539], ["Si", 0.75, 0.25, 0.2539], ["Si", 0.5, 0.5, 0.2539], ["Si", 0.75, 0.75, 0.2539], ["Si", 0.125, 0.375, 0.2115], ["Si", 0.375, 0.125, 0.2115], ["Si", 0.125, 0.875, 0.2115], ["Si", 0.375, 0.625, 0.2115], ["Si", 0.625, 0.375, 0.2115], ["Si", 0.875, 0.125, 0.2115], ["Si", 0.625, 0.875, 0.2115], ["Si", 0.875, 0.625, 0.2115], ["Si", 0.0, 0.25, 0.1692], ["Si", 0.25, 0.0, 0.1692], ["Si", 0.0, 0.75, 0.1692], ["Si", 0.25, 0.5, 0.1692], ["Si", 0.5, 0.25, 0.1692], ["Si", 0.75, 0.0, 0.1692], ["Si", 0.5, 0.75, 0.1692], ["Si", 0.75, 0.5, 0.1692], ["Si", 0.125, 0.125, 0.1269], ["Si", 0.375, 0.375, 0.1269], ["Si", 0.125, 0.625, 0.1269], ["Si", 0.375, 0.875, 0.1269], ["Si", 0.625, 0.125, 0.1269], ["Si", 0.875, 0.375, 0.1269], ["Si", 0.625, 0.625, 0.1269], ["Si", 0.875, 0.875, 0.1269], ["Si", 0.9966, 0.0052, 0.0847], ["Si", 0.2415, 0.2519, 0.0836], ["Si", 0.0026, 0.4959, 0.0809], ["Si", 0.2477, 0.7484, 0.0844], ["Si", 0.5013, 0.0018, 0.0865], ["Si", 0.7458, 0.252, 0.0845], ["Si", 0.4999, 0.5038, 0.0843], ["Si", 0.7523, 0.7443, 0.0835], ["Si", 0.1165, 0.3627, 0.0339], ["Si", 0.3739, 0.1254, 0.0464], ["Si", 0.1253, 0.8825, 0.0442], ["Si", 0.3685, 0.6194, 0.041], ["Si", 0.6236, 0.3787, 0.0417], ["Si", 0.8666, 0.127, 0.0411], ["Si", 0.6167, 0.8684, 0.0447], ["Si", 0.8761, 0.6217, 0.0373], ["Si", 0.9622, 0.2483, 0.9899], ["Si", 0.2768, 0.9812, 0.0039], ["Si", 0.9898, 0.7769, 0.0016], ["Si", 0.2708, 0.4721, 0.9965], ["Si", 0.4761, 0.2671, 0.0045], ["Si", 0.7539, 0.9783, 0.0042], ["Si", 0.4751, 0.7671, 0.0017], ["Si", 0.7682, 0.4707, 0.9959], ["O", 0.3439, 0.616, 0.5303], ["Al", 0.5889, 0.2058, 0.5927], ["Al", 0.2485, 0.447, 0.6953], ["Al", 0.8819, 0.1158, 0.7761], ["O", 0.1637, 0.2865, 0.7026], ["O", 0.9076, 0.0521, 0.8264], ["O", 0.4045, 0.8667, 0.8027], ["O", 0.6275, 0.4002, 0.7084], ["Al", 0.151, 0.6527, 0.9256], ["Al", 0.271, 0.7348, 0.5621], ["O", 0.0828, 0.5209, 0.4595], ["O", 0.7513, 0.9638, 0.5254], ["O", 0.5095, 0.7118, 0.7468], ["O", 0.2647, 0.889, 0.6399], ["O", 0.0619, 0.7422, 0.9597], ["Al", 0.6034, 0.4805, 0.6281], ["O", 0.3755, 0.365, 0.6674], ["O", 0.6217, 0.6766, 0.5581], ["O", 0.723, 0.5834, 0.786], ["O", 0.0039, 0.2039, 0.7525], ["O", 0.6915, 0.8663, 0.8039], ["O", 0.5417, 0.1884, 0.9688], ["O", 0.6685, 0.0742, 0.6098], ["O", 0.0834, 0.0178, 0.6989], ["Er", 0.3868, 0.9836, 0.5973], ["O", 0.7464, 0.5342, 0.6098], ["Al", 0.3666, 0.1952, 0.783], ["O", 0.4195, 0.3364, 0.8721], ["O", 0.5436, 0.719, 0.9601], ["Al", 0.8748, 0.6147, 0.8023], ["O", 0.8979, 0.955, 0.7567], ["O", 0.0052, 0.5115, 0.8122], ["Al", 0.9739, 0.7172, 0.5611], ["O", 0.2926, 0.8437, 0.7177], ["Al", 0.5944, 0.1286, 0.7488], ["O", 0.2457, 0.5901, 0.6657], ["Al", 0.2646, 0.3047, 0.8581], ["O", 0.4415, 0.0266, 0.9068], ["O", 0.5449, 0.8989, 0.6441], ["O", 0.8702, 0.878, 0.9866], ["O", 0.6514, 0.383, 0.8431], ["O", 0.6429, 0.3189, 0.631], ["O", 0.4635, 0.2326, 0.7406], ["O", 0.8856, 0.3808, 0.4371], ["O", 0.2721, 0.0783, 0.7567], ["O", 0.7768, 0.7455, 0.9174], ["Al", 0.6484, 0.6478, 0.9281], ["Al", 0.6634, 0.0113, 0.6608], ["O", 0.374, 0.4804, 0.7339], ["O", 0.1286, 0.6735, 0.5801], ["O", 0.2588, 0.8903, 0.5476], ["Al", 0.5788, 0.0958, 0.9278], ["O", 0.5187, 0.9778, 0.7455], ["O", 0.2058, 0.9756, 0.8794], ["O", 0.6324, 0.6219, 0.4393], ["O", 0.2403, 0.6324, 0.7829], ["Al", 0.7185, 0.2871, 0.6812], ["Er", 0.0196, 0.1004, 0.885], ["Al", 0.1498, 0.5576, 0.621], ["O", 0.0852, 0.4897, 0.7227], ["O", 0.495, 0.1569, 0.8132], ["O", 0.2004, 0.4506, 0.866], ["O", 0.573, 0.6066, 0.8828], ["Al", 0.8249, 0.8939, 0.9323], ["Al", 0.8485, 0.9026, 0.8089], ["O", 0.8923, 0.5974, 0.5411], ["Er", 0.3817, 0.5382, 0.8746], ["Al", 0.9845, 0.6403, 0.7], ["Al", 0.8658, 0.8944, 0.4949], ["Al", 0.3925, 0.605, 0.7705], ["Al", 0.6133, 0.3315, 0.5003], ["O", 0.9721, 0.9813, 0.4646], ["O", 0.0221, 0.6032, 0.8943], ["O", 0.9025, 0.7594, 0.8302], ["Al", 0.4737, 0.6117, 0.5644], ["O", 0.5238, 0.9527, 0.5523], ["O", 0.503, 0.4319, 0.4695], ["O", 0.2043, 0.2034, 0.8935], ["O", 0.2304, 0.0539, 0.9636], ["O", 0.8613, 0.3616, 0.9775], ["O", 0.2525, 0.2769, 0.8056], ["Al", 0.0407, 0.4624, 0.8633], ["O", 0.7346, 0.1657, 0.7699], ["O", 0.3678, 0.8896, 0.4376], ["O", 0.2159, 0.4204, 0.604], ["O", 0.9552, 0.3303, 0.8755], ["O", 0.2691, 0.322, 0.4627], ["O", 0.5929, 0.1997, 0.5359], ["Al", 0.099, 0.5738, 0.7727], ["Al", 0.6071, 0.0429, 0.5162], ["Al", 0.1718, 0.8844, 0.6836], ["O", 0.7047, 0.9959, 0.9526], ["O", 0.9931, 0.8378, 0.5252], ["O", 0.8227, 0.6468, 0.6868], ["Al", 0.4705, 0.3653, 0.7113], ["O", 0.3786, 0.3694, 0.985], ["O", 0.2289, 0.5357, 0.9531], ["Al", 0.1424, 0.1413, 0.729], ["O", 0.8028, 0.944, 0.6743], ["O", 0.4219, 0.2025, 0.6006], ["O", 0.0036, 0.5755, 0.646], ["O", 0.9746, 0.1708, 0.9479], ["Al", 0.8886, 0.6907, 0.8804], ["O", 0.475, 0.4686, 0.5931], ["O", 0.6455, 0.1429, 0.6935], ["O", 0.8647, 0.7634, 0.6008], ["O", 0.805, 0.5603, 0.8599], ["O", 0.5536, 0.5977, 0.6631], ["O", 0.8701, 0.3288, 0.6905], ["O", 0.0336, 0.7968, 0.6906], ["Er", 0.3533, 0.8678, 0.8683], ["Er", 0.7768, 0.3671, 0.8956], ["Al", 0.744, 0.5605, 0.553], ["O", 0.3731, 0.872, 0.9882], ["Al", 0.36, 0.3555, 0.6125], ["O", 0.3968, 0.7242, 0.597], ["Al", 0.2832, 0.0787, 0.9139], ["O", 0.276, 0.7036, 0.8938], ["O", 0.214, 0.7372, 0.466], ["O", 0.7131, 0.5115, 0.9495], ["Al", 0.5511, 0.2581, 0.8515], ["Er", 0.2682, 0.5159, 0.476], ["O", 0.7006, 0.2499, 0.464], ["O", 0.672, 0.4364, 0.5333], ["Er", 0.1542, 0.9078, 0.4931], ["O", 0.1416, 0.1169, 0.4402], ["Al", 0.5562, 0.8467, 0.7785], ["Al", 0.6394, 0.5431, 0.8335], ["Er", 0.4082, 0.7419, 0.6649], ["Al", 0.0084, 0.3347, 0.7158], ["Er", 0.6795, 0.8654, 0.5828], ["Al", 0.8535, 0.6315, 0.6327], ["O", 0.9646, 0.6579, 0.7558], ["O", 0.9337, 0.9284, 0.8982], ["O", 0.6486, 0.1937, 0.8914], ["O", 0.5456, 0.031, 0.4668], ["Al", 0.9336, 0.927, 0.7038], ["O", 0.7952, 0.7894, 0.4632], ["Al", 0.3565, 0.939, 0.7545], ["Er", 0.6637, 0.5945, 0.7205], ["O", 0.4761, 0.5601, 0.8146]]}, "definitions": "The barrier for holes is the channel's valence edge less the insulator's, and that for electrons is the insulator's conduction edge less the channel's. By our own rule, the glass's valence edge passes over one filled level for every 20 anions, which in oxides usually puts it 0.2 to 0.7 eV under the highest, and with nitrogen can put it further. Its conduction edge passes over up to as many empty levels that are spread over fewer than ten atoms.", "run_times": ["r²SCAN and HSE06 on the channel's crystal in our DFT code (8 atoms): 26 s on 16 vCPUs (Intel Xeon).", "melt, quench and vibrations of the glass with PET-MAD, 6 runs (115 atoms): 2,138 to 3,420 s each on 4 vCPUs (AMD EPYC).", "r²SCAN relaxation of the glass in our DFT code, 6 runs (115 atoms): 118 to 234 s each on 16 vCPUs (AMD EPYC, Intel Xeon).", "levels of the glass in our DFT code, once with HSE06 and twice with dielectric-dependent PBE0, 6 runs (115 atoms): 159 to 412 s each on 16 vCPUs (AMD EPYC, Intel Xeon).", "melt and quench of the insulator on the channel with PET-MAD, 10 runs (229 atoms): 986 to 1,434 s each on 16 vCPUs (AMD EPYC).", "r²SCAN relaxation of the stack in our DFT code, 10 runs (229 atoms): 98 to 187 s each on 16 vCPUs (AMD EPYC, Intel Xeon)."]}